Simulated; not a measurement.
{"formula": "Li2PbGeS4", "space_group": "I-42m", "property": "dielectric response", "method": {"name": "r²SCAN perturbation theory, at 0 K", "program": "dft", "known_error": "In our tests of r²SCAN on salts of Pb or Bi, without spin–orbit coupling, no electronic permittivity under 10 was compared with a measurement."}, "notes": ["The indices and the reflectance, at normal incidence, hold well below the gap and above the vibrations, and the polarisability is by Clausius and Mossotti's relation. A single permittivity is a mean over directions, and the single index and the reflectance follow from the mean electronic permittivity. The principal indices are listed lowest first, and the birefringence is their spread.", "Tensors have x along a and y in the plane of a and b, and a Born tensor is that of the atom at its site's listed position, with a row for each direction of the field.", "The listed frequencies are harmonic, at Γ and transverse, with each degenerate set given once. Stability away from Γ wasn't calculated.", "The remaining notes are on the crystal's structure and ground state.", "The gap in r²SCAN is typically 20 to 30% too narrow, by our tests.", "With spin–orbit coupling a gap in r²SCAN is usually too narrow, so it needn't be nearer the real one than the gap without."], "caution": "Some of these results are doubtful; see the notes after them.", "values": {"static_permittivity": null, "electronic_permittivity": 6.7, "ionic_permittivity": null, "refractive_index": 2.59, "principal_refractive_indices": [2.584, 2.584, 2.595], "birefringence": 0.012, "reflectance_below_the_gap": 0.196, "electronic_polarisability_Å3_per_formula_unit": 26.2, "static_permittivity_tensor": null, "electronic_permittivity_tensor": [[6.68, 0, 0], [0, 6.68, 0], [0, 0, 6.74]], "born_charges_e": [{"site": "Li", "mean": 1.05, "tensor": [[1.19, 0.18, 0], [-0.18, 1.19, 0], [0, 0, 0.76]]}, {"site": "Pb", "mean": 4.34, "tensor": [[4.24, 0, 0], [0, 4.24, 0], [0, 0, 4.53]]}, {"site": "Ge", "mean": 2.94, "tensor": [[2.92, 0, 0], [0, 2.92, 0], [0, 0, 2.98]]}, {"site": "S", "mean": -2.34, "tensor": [[-2.39, -0.96, -0.28], [-0.96, -2.39, -0.28], [-0.15, -0.15, -2.26]]}], "infrared_active_frequencies_cm-1": [13, 49, 106, 185, 188, 216, 360, 376, 389, 391], "permittivity_that_each_adds": null, "other_optical_frequencies_cm-1": [183, 192, 211, 255, 364], "highest_polar_longitudinal_frequency_cm-1": 440}, "structure": {"cell": {"a": 6.523, "c": 7.872}, "sites": [["Li", "4d", 0, 0.5, 0.25], ["Pb", "2a", 0, 0, 0], ["Ge", "2b", 0, 0, 0.5], ["S", "8i", 0.197, 0.197, 0.3388]], "relaxed_in": "r²SCAN", "starting_structure": "a measured one from the Crystallography Open Database"}, "ground_state": {"method": "r²SCAN", "program": "dft", "energy_above_hull_meV_per_atom": 0, "magnetic_order": "none"}, "notes_on_the_results": {"notes": ["The static permittivity is too unsure to count as a result. A polar vibration, at 13 cm⁻¹, is too near zero to tell whether the crystal would distort, since for such a vibration a real frequency under 20 cm⁻¹ can't be told from an imaginary one. As calculated, the static permittivity would be 574 in the plane of a and b and 39.0 along c, with a mean of 396. The polar vibrations' mean frequency, weighted by what each adds and taken over inverse squares, is only roughly 13 cm⁻¹.", "The lowest optical vibration's kinetic energy is 45% Pb, 40% S and 14% Ge, and the highest one's 72% S and 28% Ge."]}, "run_times": {"this_property": ["r²SCAN DFPT Γ-point phonons, permittivity and Born charges with their ground state (8 atoms, 5×5×5 k-mesh, further k-points of its own for the field's response): 23 s on 16 vCPUs (AMD EPYC).", "r²SCAN DFPT Γ-point phonons with their ground state (8 atoms, 7×7×7 k-mesh): 25 s on 16 vCPUs (AMD EPYC).", "Together these used 13 vCPU-minutes."]}}